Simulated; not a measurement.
{"formula": "RuP2", "space_group": "Pnnm", "property": "relaxed structure and ground state", "method": {"name": "optB86b-vdW", "program": "VASP 6.6.1", "in_general": "The crystal is relaxed with density functional theory in VASP, a plane-wave PAW code, using optB86b-vdW, a nonlocal van der Waals functional, with spin. DFT starts from a learned potential's guess (PET-MAD or PET-OMat) where that lies near the starting structure, and from the starting structure too where the guess goes far. A few collinear magnetic orders are tried wherever a moment survives, and the relaxation keeps the starting symmetry unless such an order lowers it. All this is at 0 K, for perfectly ordered crystals, without zero-point energy, spin–orbit coupling or a Hubbard U. VASP gives the energies, forces and stresses, and our own optimiser moves the atoms and the cell, with the stress corrected for the finite cutoff."}, "values": {"volume_Å3_per_atom": 14.61, "density_g_per_cm3": 6.18, "formation_energy_eV_per_atom": -0.637, "band_gap_eV": 0.49, "least_direct_gap_eV": 0.96, "magnetic_order": "none"}, "structure": {"cell": {"a": 5.133, "b": 5.909, "c": 2.889}, "sites": [["Ru", "2a", 0, 0, 0], ["P", "4g", 0.1624, 0.3724, 0]], "relaxed_in": "optB86b-vdW", "starting_structure": "a measured one from the Crystallography Open Database", "before_relaxation": {"space_group": "Pnnm", "cell": {"a": 5.117, "b": 5.892, "c": 2.871}, "sites": [["Ru", "2a", 0, 0, 0], ["P", "4g", 0.1617, 0.3727, 0]]}}, "measured": ["Measured at an unlisted temperature: a = 5.117 Å, b = 5.892 Å and c = 2.871 Å (Acta Chemica Scandinavica A 31, 253, 1977; COD 9009913). The relaxed volume is 1.2% larger. In the measured cell, the relaxed fractional coordinates put every atom within 0.01 Å of its measured place."], "notes_on_the_results": {"notes": ["Relaxed RuP₂: space group Pnnm, 6 atoms in the primitive cell, 14.61 Å³ per atom, 6.18 g/cm³", "Neighbours: Ru has 6 P (2 at 2.35 and 4 at 2.38 Å) and 2 Ru at 2.89 Å [RuP₆ octahedron, angles 75 to 105°]. P has 1 P at 2.25 Å and 3 Ru (1 at 2.35 and 2 at 2.38 Å).", "Formation energy: −0.637 eV per atom, from hcp Ru (space group P6_3/mmc) and black P (space group Cmce; measured enthalpies start from red P or else from white P, which lies higher).", "Magnetism: no moments survive from a start with parallel spins.", "Band gap (optB86b-vdW): 0.49 eV, indirect, from a point near k = (0.5, 0.5, 0.14) to a point near k = (0, 0, 0.22). The least direct gap is 0.96 eV, at a point near k = (0, 0.27, 0.24). Here k is in the reciprocal axes of the conventional cell."]}, "run_times": {"this_calculation": ["VASP, optB86b-vdW single point, 3 runs (6 atoms): from 26 s (60 k-points, spin-polarised, light settings) to 34 s (256 k-points) on 16 vCPUs, summing to 87 s.", "The learned potential PET-OMat, finite-difference Hessian to precondition DFT's relaxation (6 atoms): 11 s on 4 vCPUs (AMD EPYC).", "VASP, optB86b-vdW relaxation (6 atoms, 108 k-points, 4 steps): 60 s on 16 vCPUs (Intel Xeon).", "VASP, optB86b-vdW single point with band energies (6 atoms, 224 k-points, bands at 311 k-points): 59 s on 16 vCPUs (Intel Xeon).", "Together these used 56 vCPU-minutes."]}}